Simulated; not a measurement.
{"formula": "Ta5Mo4Ir", "space_group": "P4/mmm", "property": "plasma frequency and Fermi velocity", "method": {"name": "r²SCAN", "program": "The DFT code and BoltzTraP2 26.3.1", "known_error": "In our tests on 28 metals, its plasma frequencies missed the measured ones by 13% in the median and were mostly too high, most of all in the magnets Fe and FeSn, at 1.7 and 2.6 times the measured."}, "notes": ["BoltzTraP2 interpolated the bands from 1965 irreducible k-points. The sums over the Fermi surface are at 300 K, without spin–orbit coupling. The plasma frequency is Drude's, unscreened. All electrons are taken to have one mean free path λ, which isn't calculated. Correlations that make electrons heavier are left out."], "structure": {"cell": {"a": 3.224, "c": 15.937}, "sites": [["Ta", "1a", 0, 0, 0], ["Ta", "2g", 0, 0, 0.2018], ["Ta", "2g", 0, 0, 0.3994], ["Mo", "2h", 0.5, 0.5, 0.1005], ["Mo", "2h", 0.5, 0.5, 0.3034], ["Ir", "1d", 0.5, 0.5, 0.5]], "relaxed_in": "r²SCAN", "starting_structure": "a calculated one from the Alexandria database"}, "values": {"plasma_frequency_eV": 4.9, "rms_fermi_velocity_1e5_m_per_s": 5.46, "resistivity_times_mean_free_path_1e-16_ohm_m2": 12.2, "lowest_plasma_frequency_eV": 4.03, "highest_plasma_frequency_eV": 5.28, "resistivity_times_mean_free_path_along_best_axis_1e-16_ohm_m2": 10.5, "resistivity_times_mean_free_path_along_worst_axis_1e-16_ohm_m2": 18.3}, "ground_state": {"method": "r²SCAN", "program": "dft", "energy_above_hull_meV_per_atom": 58, "magnetic_order": "none"}, "notes_on_the_results": {"notes": ["The plasma frequency is 5.28 eV in the ab plane and 4.03 along c, with a root mean square of 4.90. On their own k-mesh, these sums have 0.51 states per eV and atom at the Fermi level.", "The resistivity times λ is 10.5 × 10⁻¹⁶ Ω m² in the ab plane and 18.3 along c, with a harmonic mean of 12.2."]}, "run_times": {"this_property": ["r²SCAN single point with band energies (10 atoms, 288 k-points, bands at 56 k-points): 17 s on 4 vCPUs (AMD EPYC).", "r²SCAN single point with band energies, 9 runs (10 atoms, 288 k-points): from 10 s (bands at 132 k-points) to 25 s (bands at 982 k-points) on 16 vCPUs, summing to 2.8 min.", "BoltzTraP2, band interpolation and Boltzmann transport, 5 runs (10 atoms, 13 bands): from 5 s (56 irreducible k-points) to 26 s (1,965 irreducible k-points) on 4 vCPUs (AMD EPYC), summing to 55 s.", "Together these used 50 vCPU-minutes."]}}